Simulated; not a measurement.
{"formula": "AlTaO4", "space_group": "Pbcn", "property": "point defect", "of": {"defect": "F on O's site", "site": ["O", "8d", 0.2261, 0.1873, 0.081]}, "method": {"name": "HSE06 supercell at one k-point, with the atoms held where r²SCAN left them after a search in PBEsol, and corrected for its size", "program": "VASP 6.6.1, with our DFT code for the band gap and the permittivities, and pydefect 0.10.1 for the correction", "known_error": "Twenty donors' levels were 0.13 eV from measured ones on average, but the eight deeper than 0.1 eV were 0.3 off and the worst 1.2."}, "notes": ["Charges from +1 to −1 were calculated, in a supercell of 96 atoms whose images lie 9.5 Å apart. There, at one mean-value k-point, away from Γ, VASP relaxed nine defect structures with PBEsol, and then, with r²SCAN, the best at each charge that the defect held. A relaxation stops, often at its first step in the second functional, once it is predicted to gain under 4 meV more in the first or 8 meV in the second, and that gain is counted. One that runs out of steps may have up to 50 meV left. The size correction (after Kumagai and Oba) uses a static permittivity of 17 to 46 by axis. Of two sites it is on the one that is lowest at a charge of +1, by 0.19 eV in PBEsol. Its other charges were started only there, and on another site its levels may differ.", "Only the nearest neighbours are listed, so longer bonds may be left out.", "In such a compound of Ta, HSE06's gap may be too wide as well as too narrow, and the levels' depths err with it.", "The remaining notes are on the crystal's structure and ground state.", "In a wide-gap oxide of Ti, V, Nb, Ta, Mo or W, the gap in r²SCAN is typically 0 to 15% below the measured edge of absorption, by our tests."], "caution": "Some of these results are doubtful; see the notes after them.", "values": {"host_band_gap_eV": 4.96, "stable_charges": [1, 0], "further_charges_may_be_stable": true, "transition_levels": [{"charges": "+1/0", "above_valence_band_eV": null, "below_conduction_band_eV": null}]}, "structure": {"cell": {"a": 4.473, "b": 11.286, "c": 4.759}, "sites": [["Al", "4c", 0, 0.0651, 0.25], ["Ta", "4c", 0, 0.3319, 0.25], ["O", "8d", 0.2261, 0.1873, 0.081], ["O", "8d", 0.2329, 0.0573, 0.5771]], "relaxed_in": "r²SCAN", "starting_structure": "a measured one from the Crystallography Open Database"}, "ground_state": {"method": "r²SCAN", "program": "our DFT code", "energy_above_hull_meV_per_atom": 0, "magnetic_order": "none"}, "notes_on_the_results": {"notes": ["VASP then ran HSE06 on two of the defect's structures and on the perfect cell, with the atoms held. Those are the states that were stable in r²SCAN or might become so, and the hybrid hasn't tested any other charge. The valence-band top is the perfect cell's highest level, moved by r²SCAN's step from its k-point to the true top, and the gap of 5.0 eV is HSE06's by our DFT code. These values leave out spin–orbit coupling, which narrows the ground state's gap by 0.02 eV.", "As the Fermi level rises through the gap, the defect's charge goes from +1 to 0. (+1/0) isn't settled: at a charge of 0, the study in r²SCAN, with self-interaction taken out, traps its electron, and the hybrid binds it less than that study does, and by under 0.6 eV if at all, on a structure from that study. It isn't known whether the defect can turn negative.", "Counting from the valence-band top, the study from r²SCAN's energies, in the same gap, has (+1/0) at 4.50 eV. That study's energy at a charge of 0 isn't plain r²SCAN's, whose self-interaction tends to spread a carrier. The trapped electron's energy is taken from its orbital, as calculated in the same structure without that carrier.", "At a charge of +1, it has 1 Al at 1.94 Å and 2 Ta at 2.22 to 2.24 Å, where O had 1 Al at 1.89 Å and 2 Ta at 2.01 to 2.08 Å.", "With self-interaction taken out, the study in r²SCAN traps an electron 0.46 eV from the conduction-band bottom, at a charge of 0. Methods can differ by half an eV or more on such a carrier, even on one structure.", "At a charge of −1 the extra electrons spread widely from each of the search's usual starting structures that settled in PBEsol, whose conduction band lies too low. So four distorted starting structures were relaxed again at a k-point where that band lies 0.19 eV higher. None gave a settled structure with those electrons localised in the gap. A DX centre isn't ruled out.", "These further numbers aren't settled. A state at a charge of 0 isn't counted, since a carrier is bound less than in r²SCAN with its self-interaction taken out. If it is counted, then by HSE06's own states, at +1 and 0, (+1/0) lies 0.05 eV below the conduction-band bottom.", "No starting structure put a second electron into the first one's distortion, so a state with two may lie lower than any here, which would deepen its level or add one."]}, "run_times": {"this_property": ["Our DFT code, r²SCAN single point (24 atoms, 40 k-points): 12 s on 4 vCPUs (Intel Xeon Platinum 8259CL).", "Our DFT code, HSE06 single point with band energies (24 atoms, 30 k-points, bands at 3 k-points): 61 s on 16 vCPUs (AMD EPYC).", "Our DFT code, r²SCAN single point with band energies (24 atoms, 108 k-points, bands at 4 k-points): 14 s on 4 vCPUs (AMD EPYC).", "Our DFT code, r²SCAN DFPT Γ-point phonons, permittivity and Born charges with their ground state (24 atoms, 40 k-points, further k-points of its own for the field's response): 39 s on 16 vCPUs (AMD EPYC).", "pydefect, finite-size charge corrections, 12 runs: 2 to 4 s each on 4 vCPUs, summing to 31 s.", "Its runs, timed or not, include those on the perfect crystal, and the semilocal search for the defect's structures."]}}